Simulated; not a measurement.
{"formula": "MgCd2ZnSe4", "space_group": "I-4", "property": "orbital make-up of the electronic states", "method": {"name": "r²SCAN+rVV10, with Löwdin's projections of the states", "program": "our DFT code", "known_error": "In our tests on 61 crystals, our DFT code and VASP agreed within 0.05 eV on a centre and 1 point on a share nine times in ten, but another choice of orbitals often changes a share by 10 to 60% of itself, and typically moves a centre by 0.1 eV, or by 0.3 for an early metal's d and 0.7 for a metal's p."}, "notes": ["Our DFT code projects the states on free atoms' orbitals, made orthogonal by Löwdin's method, and our own script averages over energy, so counts and shares are approximate.", "A shell's centre is the mean energy of the middle 80% of its filled states, over all its element's atoms, and its marks are the means around their 10% and 90% points. Its count includes its share of the bonds, so a formally empty shell has one too.", "In our tests against measurement (in arXiv:1505.05245 and arXiv:2007.11150), r²SCAN put the d states of Zn and Cd 1.6 to 3.2 eV too high.", "Energies are from the valence-band top, and states are counted down to −17 eV. A shell may have gaps between its marks, so its centre is a mean and needn't be a level. Weight in a distant band can pull a mark far out, and the centre too.", "The shares of the highest filled and the lowest empty state are means over any states that are degenerate with them. Those within 0.3 eV can differ, since a flatter band nearby can outweigh that state.", "These states are calculated without spin–orbit coupling, which would split Se 4p.", "The remaining notes are on the crystal's structure and ground state.", "The gap in r²SCAN+rVV10 is typically 20 to 30% too narrow, by our tests."], "caution": "Some of these results are doubtful; see the notes after them.", "values": {"filled_shells": {"Cd 4d": {"electrons_per_atom": 10.0, "centre_eV": -7.71, "lower_mark_eV": -7.9, "upper_mark_eV": -7.5}, "Zn 3d": {"electrons_per_atom": 10.0, "centre_eV": -6.08, "lower_mark_eV": -6.2, "upper_mark_eV": -5.8}, "Se 4p": {"electrons_per_atom": 5.2, "centre_eV": -1.93, "lower_mark_eV": -4.3, "upper_mark_eV": -0.6}}, "shares_within_0.3_eV_of_the_valence_band_top_percent": {"Se 4p": 92, "Cd 4d": 3, "Zn 3d": 2, "the rest": 2}, "shares_within_0.3_eV_of_the_conduction_band_bottom_percent": {"Se 4p": 10, "the rest": 90}, "shares_of_the_highest_filled_state_percent": {"Se 4p": 93, "Cd 4d": 3, "Zn 3d": 2, "the rest": 2}, "shares_of_the_lowest_empty_state_percent": {"Se 4p": 2, "the rest": 97}}, "structure": {"cell": {"a": 5.947, "c": 11.84}, "sites": [["Mg", "2a", 0, 0, 0], ["Cd", "2b", 0, 0, 0.5], ["Cd", "2c", 0, 0.5, 0.25], ["Zn", "2d", 0, 0.5, 0.75], ["Se", "8g", 0.2298, 0.258, 0.8716]], "relaxed_in": "r²SCAN+rVV10", "starting_structure": "a calculated one from the Open Quantum Materials Database"}, "ground_state": {"method": "r²SCAN+rVV10", "program": "our DFT code", "energy_above_hull_meV_per_atom": 12, "magnetic_order": "none"}, "notes_on_the_results": {"notes": ["The rest of the states lies in shells that aren't named, such as most elements' outer s, or in no orbital, as between the atoms. At the conduction-band bottom it is so large that the named shells are a poor description. Most metals' empty p shells aren't projected on, so their neighbours' counts and shares take in part of that weight."]}, "run_times": {"this_property": ["Our DFT code, r²SCAN+rVV10 single point with density of states (8 atoms, 5×5×5 k-mesh, 11×11×11 k-mesh for the density of states): 25 s on 16 vCPUs (AMD EPYC)."]}}